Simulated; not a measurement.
{"material": "RhSn₂ on 3C-SiC(110)", "family": "contacts to silicon carbide", "design": {"semiconductor": "3C-SiC", "face": "(110)", "contact": "RhSn2"}, "name": "RhSn₂ on 3C-SiC(110)", "semiconductor": "3C-SiC", "semiconductor_face": "(110)", "contact": "RhSn2", "contact_structure": "relaxed from COD 1523795", "contact_space_group": "I4/mcm", "spin": "none, so any magnetic order is left out", "terminating_element": null, "segregated_element": null, "method": "Periodic cells of alternating semiconductor and contact, each with two interfaces and its own orientation of the contact, which takes the strain. The learned potential PET-MAD chose each cell's endings and arrangement. Our DFT code then relaxed all but the semiconductor's middle in r²SCAN (PAW, 480 eV). A barrier joins r²SCAN's Fermi level to the bulk's HSE06 band edges through the electrostatic potential in that middle, with spin–orbit coupling in the valence edge. It and the interface energy are means of the cell's two interfaces. The interface energy is against the bulk semiconductor and the strained contact, whose strain energy is the learned potential's, at the chemical potentials given, which are in the middle of any range that is left free, and against the pure element for any added atoms. That with no reservoir has each cell at the potentials that favour it least, of those that the two crystals allow. A relaxation has settled once its forces are under 0.12 eV/Å and the next step promises under 0.03 eV, or once they are under 0.35 eV/Å and two steps have gained under 0.03 eV.", "check_against_measurements": {"summary": "This method failed its comparison with measurements on such contacts. Against 8 published barriers of cleanly laid or reacted contacts on bare 6H-SiC, it was 0.39 eV off (root mean square), and 0.18 eV too high on average. Seven more, on oxygen-covered 3C-SiC, were 0.71 eV too low. Over all 15, the difference between two contacts was 0.51 eV off, which is worse than the 0.41 eV of predicting none, and had the right sign in only 12 of 23 pairs that differ by 0.2 eV or more. Most compounds, and interface energies, are unchecked. The calculated gaps are 0.11 to 0.14 eV under the measured ones in Hara's thesis (Kyoto University). So these values are this method's, and aren't known to be a real contact's.", "properties": {}}, "notes": ["with one cell, the barrier is that of the arrangement found, and another search could give a different one", "every interface is clean and at 0 K; the search lets the outer 3 to 4 Å of each crystal mix, which for a reactive metal can take up most or all of the contact, as that may be only 11 Å thick", "the search is short and can miss the lowest arrangement, and the barriers have no image lowering or band bending", "the k-mesh is shifted to leave out the zone's centre, so states at a band's very edge aren't sampled; a negative barrier means that the Fermi level lies in the band, and its size is rough", "VASP supplied the band edges' small steps from the k-mesh to the true extrema, and the spin–orbit shift"], "electron_barrier_eV": 0.57, "hole_barrier_eV": 1.65, "hse06_band_gap_eV": 2.22, "interface_energy_J_per_m2": 1.9, "interface_energy_with_no_reservoir_J_per_m2": 2.0, "values_are": "means over the cells", "cells_without_a_result": 0, "barrier_standard_error_eV": 0.27, "barrier_standard_error_is": "from the 0.27 eV by which such a contact's cells usually scatter", "chemical_potentials_against_the_elements_eV": {"Si": -0.36, "C": -0.36, "Rh": -0.66, "Sn": -0.33}, "cells": [{"contact_face": "(101)", "contact_strains_percent": [1.2, -4.3], "area_angstrom2": 26.8, "formula": "C23Rh6Si24Sn12", "electron_barrier_eV": 0.57, "hole_barrier_eV": 1.65, "interface_energy_J_per_m2": 1.9, "rough_electron_barriers_at_the_semiconductors_upper_and_lower_faces_from_the_field_in_its_middle_eV": [0.64, 0.51], "k_mesh": [6, 6, 1], "largest_force_eV_per_angstrom": 0.098, "relaxation_settled": true, "thickest_mixed_layer_angstrom": 0.0, "contact_atoms": 18, "contact_atoms_over_3.6_angstrom_from_the_semiconductors": 12, "structure_from_the_learned_potential": {"lattice_angstrom": [[3.079, 4.354, 0.0], [-3.079, 4.354, 0.0], [-0.028, 2.964, 31.889]], "species": ["Sn", "Rh", "Sn", "Sn", "Rh", "Sn", "Si", "C", "Si", "C", "Si", "Si", "C", "Si", "C", "Si", "C", "Si", "C", "Si", "C", "Si", "C", "Si", "C", "Si", "C", "Si", "C", "Si", "C", "Si", "C", "Si", "C", "Si", "C", "Si", "C", "Si", "C", "Si", "C", "Si", "C", "C", "Si", "Si", "C", "Si", "C", "C", "Si", "Sn", "Sn", "Rh", "Sn", "Rh", "Sn", "Sn", "Rh", "Sn", "Sn", "Rh", "Sn"], "cartesian_positions_angstrom": [[1.326, 2.924, -13.046], [0.328, 0.386, -12.631], [1.272, 6.536, -12.244], [-0.71, 4.91, -10.78], [0.205, 2.38, -10.259], [2.312, 4.269, -10.219], [-1.274, 6.322, -8.544], [0.09, 7.58, -8.452], [-1.213, 2.532, -8.325], [1.552, 5.44, -7.01], [-0.064, 4.3, -6.951], [-0.01, -0.01, -6.951], [-1.566, 5.454, -6.924], [-1.538, 6.54, -5.384], [0.001, 7.62, -5.398], [-1.546, 2.159, -5.403], [-0.001, 3.263, -5.37], [-3.079, 4.354, -3.848], [-1.539, 5.442, -3.848], [0.0, 4.354, -3.848], [1.539, 5.442, -3.848], [-1.539, 6.531, -2.309], [0.0, 7.619, -2.309], [-1.539, 2.177, -2.309], [0.0, 3.265, -2.309], [-3.079, 4.354, -0.77], [-1.539, 5.442, -0.77], [0.0, 4.354, -0.77], [1.539, 5.442, -0.77], [-1.539, 6.531, 0.77], [0.0, 7.619, 0.77], [-1.539, 2.177, 0.77], [0.0, 3.265, 0.77], [-3.079, 4.354, 2.309], [-1.539, 5.442, 2.309], [0.0, 4.354, 2.309], [1.539, 5.442, 2.309], [-1.539, 6.531, 3.848], [0.0, 7.619, 3.848], [-1.539, 2.177, 3.848], [0.0, 3.265, 3.848], [-3.076, 4.354, 5.382], [-1.542, 5.447, 5.394], [-0.004, 4.358, 5.394], [1.542, 5.438, 5.387], [0.002, 7.602, 6.912], [-1.53, 2.168, 6.928], [1.53, 2.19, 6.949], [-0.004, 3.268, 6.95], [-3.043, 4.354, 8.424], [-1.545, 5.442, 8.438], [1.57, 5.411, 8.46], [0.0, 4.406, 8.455], [1.223, 6.915, 10.129], [-1.728, 6.063, 10.647], [0.22, 4.075, 10.823], [2.448, 4.437, 12.319], [0.324, 6.203, 12.653], [-0.718, 3.577, 13.213], [1.325, 1.987, 14.525], [0.297, 8.11, 14.904], [1.304, 5.526, 15.242], [-0.7, 3.941, 16.707], [0.312, 1.354, 17.069], [-0.702, 7.484, 17.444]]}, "structure_relaxed_in_r2scan": {"lattice_angstrom": [[3.079, 4.354, 0.0], [-3.079, 4.354, 0.0], [-0.032, 2.844, 31.881]], "species": ["Sn", "Rh", "Sn", "Sn", "Rh", "Sn", "Si", "C", "Si", "C", "Si", "Si", "C", "Si", "C", "Si", "C", "Si", "C", "Si", "C", "Si", "C", "Si", "C", "Si", "C", "Si", "C", "Si", "C", "Si", "C", "Si", "C", "Si", "C", "Si", "C", "Si", "C", "Si", "C", "Si", "C", "C", "Si", "Si", "C", "Si", "C", "C", "Si", "Sn", "Sn", "Rh", "Sn", "Rh", "Sn", "Sn", "Rh", "Sn", "Sn", "Rh", "Sn"], "cartesian_positions_angstrom": [[1.311, 2.982, -13.039], [0.333, 0.429, -12.615], [1.253, 6.559, -12.264], [-0.701, 4.909, -10.811], [0.223, 2.387, -10.267], [2.315, 4.281, -10.199], [-1.285, 6.337, -8.551], [0.099, 7.582, -8.45], [-1.205, 2.511, -8.344], [1.552, 5.432, -7.006], [-0.063, 4.297, -6.936], [-0.004, -0.01, -6.948], [-1.563, 5.46, -6.929], [-1.536, 6.544, -5.385], [0.007, 7.619, -5.396], [-1.544, 2.155, -5.404], [0.001, 3.26, -5.363], [-3.079, 4.354, -3.848], [-1.539, 5.442, -3.848], [0.0, 4.354, -3.848], [1.539, 5.442, -3.848], [-1.539, 6.531, -2.309], [0.0, 7.619, -2.309], [-1.539, 2.177, -2.309], [0.0, 3.265, -2.309], [-3.079, 4.354, -0.77], [-1.539, 5.442, -0.77], [0.0, 4.354, -0.77], [1.539, 5.442, -0.77], [-1.539, 6.531, 0.77], [0.0, 7.619, 0.77], [-1.539, 2.177, 0.77], [0.0, 3.265, 0.77], [-3.079, 4.354, 2.309], [-1.539, 5.442, 2.309], [0.0, 4.354, 2.309], [1.539, 5.442, 2.309], [-1.539, 6.531, 3.848], [0.0, 7.619, 3.848], [-1.539, 2.177, 3.848], [0.0, 3.265, 3.848], [-3.074, 4.354, 5.385], [-1.542, 5.45, 5.392], [-0.006, 4.361, 5.396], [1.542, 5.438, 5.389], [0.003, 7.608, 6.908], [-1.535, 2.168, 6.93], [1.533, 2.2, 6.941], [-0.008, 3.269, 6.951], [-3.041, 4.354, 8.44], [-1.546, 5.452, 8.428], [1.563, 5.411, 8.472], [-0.012, 4.416, 8.454], [1.227, 6.94, 10.14], [-1.707, 6.063, 10.644], [0.257, 4.087, 10.789], [2.465, 4.465, 12.271], [0.329, 6.211, 12.633], [-0.705, 3.588, 13.171], [1.306, 1.97, 14.492], [0.275, 8.094, 14.839], [1.29, 5.514, 15.24], [-0.706, 3.909, 16.673], [0.297, 1.332, 17.046], [-0.698, 7.451, 17.44]]}}], "notes_on_the_results": {"notes": ["the search could add or remove atoms at the chemical potentials given, as if from a reservoir, and the interface energy includes what that gained; had the two crystals been their only source, with pure elements left over, the same cells would give 2.00 J/m², or less if those elements reacted in turn"]}, "run_times": ["structure search with the learned potential PET-MAD (65 atoms): 395 s on 16 vCPUs (AMD EPYC).", "r²SCAN relaxation in our DFT code (65 atoms): 55 s on 16 vCPUs (AMD EPYC).", "r²SCAN single point in our DFT code (65 atoms): 189 s on 16 vCPUs (Intel Xeon)."]}